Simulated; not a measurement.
{"formula": "EuInBr3", "space_group": "Cmcm", "property": "band gap", "method": {"name": "HSE06, without phonons or spin–orbit coupling", "program": "our DFT code", "known_error": "In our tests on three rock-salt chalcogenides of divalent europium, HSE06's gap was 1 to 1.5 eV narrower than the measured one, and we have no test on its other compounds."}, "notes": ["With divalent europium this gap depends on the code: VASP's is usually about 0.3 eV narrower than our DFT code's.", "HSE06 with spin–orbit coupling isn't set up here for magnets.", "Spin–orbit coupling, which is left out, may change this gap.", "Coordinates of k are in the reciprocal axes of the conventional cell.", "The remaining notes are on the crystal's structure and ground state.", "r²SCAN can make the volume of a compound of divalent Eu 5% too small.", "r²SCAN puts europium's filled 4f states too high, so the real gap may be much wider than r²SCAN's.", "r²SCAN+rVV10 can choose the wrong magnetic order, or give one to a crystal that really has none."], "caution": "The crystal's structure or ground state is in some doubt; see the notes after the results.", "values": {"band_gap_eV": 2.53, "gap_type": "direct", "valence_top_at": "zone-boundary point k = (0, 1, 0)", "conduction_bottom_at": "zone-boundary point k = (0, 1, 0)", "least_direct_gap_eV": 2.53, "band_gap_with_spin_orbit_eV": null}, "structure": {"cell": {"a": 4.406, "b": 13.884, "c": 11.041}, "sites": [["Eu", "4a", 0, 0, 0], ["In", "4c", 0, 0.2526, 0.25], ["Br", "4c", 0, 0.9198, 0.25], ["Br", "8f", 0, 0.3589, 0.5532]], "relaxed_in": "r²SCAN+rVV10", "starting_structure": "a calculated one from the Alexandria database"}, "ground_state": {"method": "r²SCAN+rVV10", "program": "our DFT code", "energy_above_hull_meV_per_atom": 42, "band_gap_eV": 0.57, "magnetic_order": "ferromagnetic", "kind_of_order_is_decided_in_this_method": false}, "notes_on_the_results": {"notes": ["Both edges belong to the majority spin.", "The remaining notes are on the crystal's structure and ground state.", "The magnetic order is undecided, since the lowest states are too close to rank with confidence.", "The gap depends on the order: in r²SCAN+rVV10 and on the same k-points, another state, with opposed spins and no net moment, has a gap that is 0.08 eV wider."]}, "run_times": {"this_property": ["Our DFT code, HSE06 single point with band energies (10 atoms, 24 k-points, bands at 4 k-points, spin-polarised): 49 s on 16 vCPUs (Intel Xeon)."]}}